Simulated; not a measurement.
{"formula": "CsK2Al3F12", "space_group": "R-3m", "property": "Bader charges", "method": {"name": "r²SCAN, with Bader's analysis of the density", "program": "our DFT code", "known_error": "In our tests on over 100 crystals, our DFT code's and VASP's mean charges of an element differed by 0.01 e in the median, and by about 0.3 e at most, in perchlorates, where our DFT code's match a calculation with all the electrons."}, "notes": ["A Bader charge is not an oxidation state: in a salt it's usually smaller, and in an alloy it also counts how the atoms share the space.", "Our own script averages the atoms' charges, and gives any maximum of the density on a bond between two like atoms of a non-metal or metalloid to those atoms.", "The remaining notes are on the crystal's structure and ground state.", "The gap of a halide in r²SCAN is typically 25 to 35% too narrow, by our tests."], "values": {"mean_charges_e": {"Cs": 0.92, "K": 0.93, "Al": 2.64, "F": -0.89}, "mean_basin_volumes_Å3": {"Cs": 29.7, "K": 23.5, "Al": 3.1, "F": 15.0}}, "structure": {"cell": {"a": 7.066, "c": 18.671}, "sites": [["Cs", "3a", 0, 0, 0], ["K", "6c", 0, 0, 0.3669], ["Al", "9d", 0.5, 0, 0.5], ["F", "18h", 0.1249, 0.8751, 0.1501], ["F", "18h", 0.1347, 0.8653, 0.7422]], "relaxed_in": "r²SCAN", "starting_structure": "a calculated one from the Alexandria database"}, "ground_state": {"method": "r²SCAN", "program": "our DFT code", "energy_above_hull_meV_per_atom": 64, "magnetic_order": "none"}, "run_times": {"this_property": ["Our DFT code, r²SCAN single point with Bader charges (18 atoms, 162 k-points): 26 s on 4 vCPUs (Intel Xeon)."]}}